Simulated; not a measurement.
{"formula": "Sb3Te2S8", "space_group": "C2/m", "property": "relaxed structure and formation energy", "method": {"name": "r²SCAN+rVV10", "program": "dft", "known_error": "On compounds with a large volume per atom in our tests, it missed measured formation enthalpies by 0.06 eV per atom and volumes by 1.7% on average. Its competing phases and elements may have used any of our builds. Put on one zero, their energies agreed within 0.13 meV per atom in nine of ten, but about one magnetic run in fifty ended in another state."}, "notes": ["A learned potential took the relaxation's first steps, and DFT finished it. No distortion of lower symmetry was looked for, except any that an order of spins or orbitals brings, so the crystal may be unstable against one.", "The values with spin–orbit coupling rest on a further run, with no atom moved. All the others leave it out.", "The hull is built from a list of measured and predicted phases of these elements, in the same method. Most of those were relaxed by a learned potential and then loosely by DFT, which in a few left the potential's cell as it was.", "The states at the Fermi level are averaged over about 0.1 eV.", "A label such as Sb1 counts that element's sites, in the structure's order.", "The formation energy is relative to rhombohedral Sb, trigonal Te and orthorhombic S₈.", "Our list of phases has no other structure of this formula, so none was compared."], "values": {"formation_energy_eV_per_atom": -0.06, "energy_above_hull_meV_per_atom": 124, "cohesive_energy_eV_per_atom": 2.98, "band_gap_eV": 0.0, "states_at_fermi_level_per_eV_per_atom": 0.16, "unenhanced_sommerfeld_coefficient_mJ_per_K2_per_mol_of_atoms": 0.38, "density_g_per_cm3": 4.22, "volume_Å3_per_atom": 26.54, "magnetic_order": "none", "formation_energy_with_spin_orbit_eV_per_atom": -0.051, "band_gap_with_spin_orbit_eV": 0.0, "states_at_fermi_level_with_spin_orbit_per_eV_per_atom": 0.18, "dimensions_of_bonding": 3, "is_polar": false, "nearest_neighbours_Å": {"Te–S": 2.33, "Sb–S": 2.58}, "neighbours": {"Sb1": "6 S (4 at 2.71 and 2 at 2.73 Å) [SbS₆ octahedron, angles 84 to 96°]", "Sb2": "6 S (2 at 2.58, 2 at 2.78 and 2 at 3.07 Å)", "Te": "5 S (1 at 2.33, 2 at 2.63 and 2 at 3.02 Å)", "S1": "3 Sb (2 at 2.58 and 1 at 2.73 Å)", "S2": "1 Te at 2.33 Å and 2 Sb at 3.07 Å", "S3": "2 Te at 2.63 and 3.02 Å and 2 Sb at 2.71 and 2.78 Å"}, "shortest_distances_of_other_pairs_Å": {"Sb–Sb": 3.73}, "lowest_mixture_of_other_formulas": [{"formula": "Sb2S3", "space_group": "Pnma", "share_of_atoms": 0.577, "formation_energy_eV_per_atom": -0.319, "structure_is_from": "the Materials Project"}, {"formula": "S", "share_of_atoms": 0.269}, {"formula": "Te", "share_of_atoms": 0.154}], "energy_above_that_mixture_meV_per_atom": 124}, "structure": {"cell": {"a": 14.345, "b": 7.495, "c": 6.744, "beta": 107.87}, "sites": [["Sb", "2a", 0, 0, 0], ["Sb", "4h", 0, 0.2487, 0.5], ["Te", "4i", 0.2491, 0, 0.4457], ["S", "4i", 0.1052, 0, 0.7242], ["S", "4i", 0.3451, 0, 0.2227], ["S", "8j", 0.1212, 0.2418, 0.2481]], "relaxed_in": "r²SCAN+rVV10", "before_relaxation": {"source": "a calculated one from the Alexandria database", "space_group": "C2/m", "cell": {"a": 14.236, "b": 7.973, "c": 6.911, "beta": 109.24}, "sites": [["Sb", "2a", 0, 0, 0], ["Sb", "4h", 0, 0.2377, 0.5], ["Te", "4i", 0.2535, 0, 0.4648], ["S", "4i", 0.1074, 0, 0.7322], ["S", "4i", 0.3569, 0, 0.2576], ["S", "8j", 0.1255, 0.2287, 0.2614]]}}, "notes_on_the_results": {"notes": ["Through its 6 S, Sb1 shares edges with 4 Sb and 2 Te, and corners with 4 Te. Through its 6 S, Sb2 shares edges with 4 Sb and 2 Te, and corners with 2 Te. Through its 5 S, Te shares edges with 3 Sb and 2 Te, and corners with 4 Sb.", "No moments survive from a start with parallel spins."]}, "run_times": {"relaxation_and_ground_state": ["The learned potential PET-MAD, first guess at the structure, which DFT may not use (13 atoms): 15 s on 4 vCPUs (Intel Xeon).", "r²SCAN+rVV10 single point (13 atoms, 30 k-points, spin-polarised): 20 s on 4 vCPUs (Intel Xeon 6975P-C).", "r²SCAN+rVV10 single point, 2 runs (13 atoms, 100 k-points, light settings): 6 s and 12 s (spin-polarised) on 16 vCPUs (AMD EPYC).", "r²SCAN+rVV10 relaxation (13 atoms, 120 k-points, 11 steps): 5 s on one H100 GPU.", "r²SCAN+rVV10 relaxation, 2 runs (13 atoms): 10 s (120 k-points, 2 steps) and 32 s (270 k-points, 7 steps) on 16 vCPUs (AMD EPYC).", "r²SCAN+rVV10 single point with band energies (13 atoms, 135 k-points, bands at 198 k-points): 21 s on 16 vCPUs (AMD EPYC).", "r²SCAN+rVV10 single point with density of states (13 atoms, 60 k-points, 480-point k-mesh for the density of states): 12 s on 16 vCPUs (AMD EPYC).", "r²SCAN+rVV10+SOC single point with density of states (13 atoms, 60 k-points, 480-point k-mesh for the density of states): 45 s on 16 vCPUs (AMD EPYC).", "Together these used 39 vCPU-minutes and 5 s of an H100."]}}